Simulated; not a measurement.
{"formula": "MnCu8Zn6", "space_group": "R-3", "property": "magnetic ground state among collinear orders", "method": {"name": "r²SCAN", "program": "dft", "known_error": "On metals of V to Ni other than oxides and halides in our tests, it told rightly whether a magnet has a net moment or is an antiferromagnet in 82 of 96, made strong magnets' net moments 14% too large on average, and gave moments to 13 of 22 that have no magnetic order. Its competing phases and elements may have used any of our builds. Put on one zero, their energies agreed within 0.13 meV per atom in nine of ten, but about one magnetic run in fifty ended in another state."}, "notes": ["The moments are spins alone, and a site's is that within a sphere whose radius is about 0.4 of its atom's shortest bond.", "A label such as Cu2 counts that element's sites, in the structure's order.", "The polarisation is averaged over about 0.1 eV.", "Moments that are too large can reverse the polarisation's sign, as they do in iron.", "In our tests r²SCAN made most magnetic metals' net moments too large, a few by over half. A weak moment can be several times too large, and even a large one may not be real."], "caution": "Some of these results are doubtful; see the notes after them.", "values": {"magnetic_order": "ferromagnetic", "kind_of_order_is_decided_in_this_method": false, "net_moment_μB_per_formula_unit": 4.31, "magnetisation_T": 0.26, "site_moments_μB": {"Mn": 3.87, "Cu2": 0.03}, "spin_polarisation_at_fermi_level_percent": 1, "list_of_orders": [{"order": "parallel spins", "energy_meV_per_magnetic_atom": 0}, {"order": "spins opposed in 1/3 of the Mn–Mn pairs at 6.44 Å and 1/6 at 6.49 Å", "energy_meV_per_magnetic_atom": 6.2}, {"order": "spins opposed in none of the Mn–Mn pairs at 6.44 Å and all at 6.49 Å", "energy_meV_per_magnetic_atom": 8.7}, {"order": "spins opposed in 2/3 of the Mn–Mn pairs at 6.44 Å and 2/3 at 6.49 Å", "energy_meV_per_magnetic_atom": 21}]}, "structure": {"cell": {"a": 6.438, "c": 15.952}, "sites": [["Mn", "3a", 0, 0, 0], ["Cu", "6c", 0, 0, 0.4199], ["Cu", "18f", 0.0509, 0.2566, 0.1319], ["Zn", "18f", 0.0063, 0.7673, 0.7151]], "relaxed_in": "r²SCAN", "starting_structure": "a calculated one from the Alexandria database"}, "ground_state": {"method": "r²SCAN", "program": "dft", "energy_above_hull_meV_per_atom": 80}, "notes_on_the_results": {"notes": ["By their coarse meshes of k-points, the list's energies can be several meV off.", "The magnetic order is undecided, since the lowest states are too close to rank with confidence. One of them has opposed spins and no net moment, and the values are for another.", "This is the lowest state found from five collinear starts. The list's distances and energies, per Mn, are from rougher runs with fewer k-points, on the structure relaxed from parallel spins. With the full k-points, and relaxed only where that promised a gain, the best other state (spins opposed in none of the pairs at 6.44 Å and all at 6.49 Å) lies 3.4 meV per Mn higher. The list leaves out further states, from +30 up."]}}